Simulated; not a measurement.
{"title": "On α-cristobalite SiO₂(101) with 4.9 F per nm², one Si atom takes 1 acac in exchange for the surface's halide", "sort": "ligand exchange", "process": "A model of a step in thermal atomic layer etching. Materials and reagents are varied systematically, so this pair needn't be a known or workable etch.", "surface": "α-cristobalite SiO₂(101) with 4.9 F per nm². The reacting atom is one of the top Si atoms, chosen for its bonds to F. It starts with 3 O and 1 F as neighbours, of which 1 F is terminal.", "notation": "Each energy is that of its equation's right side less the left, so it's negative where energy is released. What isn't in square brackets is a gas. acac is acetylacetonate.", "series": [{"series": "On fluorides and fluorinated surfaces, a metal atom takes 1 acac in exchange for the surface's halide", "what_changes": "the surface", "here": "α-cristobalite SiO₂(101) with 4.9 F per nm²"}, {"series": "On α-cristobalite SiO₂(101) with 4.9 F per nm², one Si atom takes 1 of an anionic ligand in exchange for the surface's halide", "what_changes": "the ligand", "here": "acac"}], "method": {"slab": "The slab was cut from the bulk crystal, with two sheets of tetrahedra. Its lowest layers are held at the bulk's places, and their cut bonds are capped with H. Its top was annealed with the learned potential PET-MAD-S 1.6, and r²SCAN+rVV10 then chose among several forms. For this record DFT relaxed all but the 40 held atoms of the slab's 104 (Si₃₂H₈O₅₆F₈), in a periodic cell of 12.86 by 12.86 Å at 99° (1.63 nm²) that is 27.5 Å high.", "dft": "Plane-wave PAW DFT in our DFT code, with a cutoff of 570 eV (around which the plane waves fade out), the Γ point alone, Gaussian smearing of 0.02 eV and a dipole correction. Each gas is one molecule in a box, at the same cutoff. Structures were converged on r²SCAN+rVV10's own forces, to 0.03 eV/Å unless a doubt says otherwise, by our optimiser, in which a learned potential only chooses the next point. Each energy is then a single point with a search for lower electronic states, magnetic ones included. The values in HSE06-D3(BJ), rev-vdW-DF2, RPBE and ωB97M-V are such single points on r²SCAN+rVV10's structures, and not those methods' own minima or saddles. RPBE has no dispersion term, so can put a state that dispersion binds, as it does a large adsorbed molecule, far too high.", "search": "Each changed surface was searched with the potential PET-MAD-S 1.6, learned from r²SCAN without spin, with D3(BJ) added, in 144 relaxations from random starts, short hot dynamics, ligands placed anew and hops of anions. Only forms in which every ligand is whole and bonded to the reacting atom, and no other metal atom has moved by over 1.6 Å, were counted. Molecules' shapes and spins were searched with the learned potential OrbMol-v2. DFT relaxed the lowest one or few of each, and its own lowest is given. A lower form may exist."}, "known_errors": ["This sort missed our check against the temperatures at which chlorosilanes and TiCl₄ begin to etch fluoride powders, which tests only an order. Over 17 cases, the energy of an atom's whole removal from one flat face in r²SCAN+rVV10 put 28 of 38 like pairs (74%) in the measured order, where the mark was 75% and chance gives 50%. Those cases rest on seven slabs, and no other ligand or sort of surface was tested.", "A search with twice the effort and another seed led DFT to a form of one of the changed surfaces over 0.1 eV lower in 11 of 46 repeated cases (by up to 1.33 eV). Those repeats were made without any deeper search. On halides, slabs with 1.5 to 2.1 times the atoms changed 12 cases' energies by 0.076 eV on average (2.1% of their mean size), and by at most 0.22. VASP, on the same structures and where it found the same total moments, changed 26 cases' energies by 0.035 eV on average (1.3% of their mean size), and by at most 0.18. A finer k-mesh changed 24 cases' energies by 0.007 eV on average (0.2% of their mean size), and by at most 0.08.", "With two or more ligands on the atom, one search alone can miss a far lower form. ", "Molecules and crystals passed our check of the changes between like cases, against measured or tabulated enthalpies, which include the vibrations that these energies lack. r²SCAN+rVV10's mean errors, with their shares of the enthalpies' mean size, were 0.17 eV (5%) for 19 sublimations of halides, 0.10 eV (9%) for 13 gaseous dimers and adducts, 0.31 eV (33%) for 9 gas reactions that each exchange two to four F for Cl (half of it from InF₃ alone) and 0.33 eV (35%) for 4 reactions that form gaseous acetylacetonates. In the first two groups its values mostly lie above the enthalpies. On r²SCAN+rVV10's structures the four shares were 4, 8, 50 and 52% in HSE06-D3(BJ); 11, 10, 39 and 46% in rev-vdW-DF2; 43, 42, 41 and 53% in RPBE; 4, 5, 35 and 24% in ωB97M-V.", "Energies are electronic ones, extrapolated to no smearing, with no zero-point, thermal or entropy terms and no spin–orbit coupling. They hold for this slab and coverage, and the slab's size wasn't varied for this case.", "These are differences between minima. No barrier was calculated, nor any decomposition of the ligands, and each gas is the one written molecule, though some would condense or form larger ones."], "values": [{"quantity": "energy to take up the last ligand from its acid", "definition": "[the starting surface] + Hacac → [the surface with 1 acac on its Si atom and 1 F fewer] + HF", "eV": {"r²SCAN+rVV10": 0.46, "HSE06-D3(BJ)": 0.4, "rev-vdW-DF2": 0.48, "RPBE": 1.16, "ωB97M-V": 0.33}, "agreement": "The 4 methods with dispersion agree on the sign, and span 0.15 eV, or 33% of r²SCAN+rVV10's value. RPBE, without dispersion, has the same sign as r²SCAN+rVV10."}], "states": {"about": "All of these are r²SCAN+rVV10's, unless a key names another method. An atom's number is its place in the cell, and a bonded neighbour is any atom within about 1.3 times the sum of the covalent radii. A slab's gap and edges are those of the whole thin slab at its k-points, surface states and underside included, so they aren't the material's own. The dipole is the whole cell's, and is positive where its positive end is on top. Numbers differ from state to state. Positions are those of the reacting atom, its ligands and their bonded neighbours, or of the atoms around a vacancy, with the vacuum along +z.", "each": [{"state": "the starting surface", "formula": "Si₃₂H₈O₅₆F₈", "bonded_neighbours_Å": {"Si82": "F102 1.57, O86 1.61, O80 1.61, O58 1.62"}, "bonds_that_tie_it_to_the_surface_Å": {"Si82": [1.61, 1.61, 1.62]}, "bader_charges_e": {"Si82": 3.37}, "gap_eV": {"r²SCAN+rVV10": 7.07, "HSE06-D3(BJ)": 8.23}, "band_edges_from_the_vacuum_eV": {"r²SCAN+rVV10": {"highest_filled": -9.39, "lowest_empty": -2.32}, "HSE06-D3(BJ)": {"highest_filled": -10.29, "lowest_empty": -2.06}}, "dipole_e_Å": -1.07, "positions_Å": "O58 3.66 1.54 11.73; O80 2.19 3.58 12.39; Si82 3.50 2.74 12.79; O86 4.80 3.69 12.83; F102 3.30 2.15 14.23"}, {"state": "the surface with 1 acac on its Si atom and 1 F fewer", "formula": "Si₃₂C₅H₁₅O₅₈F₇", "other_starts_relaxed_by_dft_lie_higher_by_eV": [0.04, 0.25, 0.41], "bonded_neighbours_Å": {"Si82": "O80 1.64, O86 1.64, O58 1.70, O110 1.71, O104 1.90"}, "bonds_that_tie_it_to_the_surface_Å": {"Si82": [1.64, 1.64, 1.7]}, "ligands'_bonds_to_metal_atoms_Å": ["acac: O104–Si82 1.90, O110–Si82 1.71"], "rise_from_its_starting_place_Å": 0.2, "bader_charges_e": {"Si82": 3.37, "O104": -1.3, "O110": -1.39, "sum over the ligands": -0.8}, "gap_eV": {"r²SCAN+rVV10": 3.96, "HSE06-D3(BJ)": 4.84}, "band_edges_from_the_vacuum_eV": {"r²SCAN+rVV10": {"highest_filled": -6.83, "lowest_empty": -2.88}, "HSE06-D3(BJ)": {"highest_filled": -7.36, "lowest_empty": -2.52}}, "dipole_e_Å": 0.02, "positions_Å": "O58 3.69 1.61 11.78; O80 2.22 3.53 12.37; Si82 3.54 2.80 13.00; O86 5.03 3.44 12.79; O104 3.40 4.11 14.36; C105 2.73 4.05 15.43; C106 2.53 5.33 16.17; C107 2.21 2.83 15.91; C108 2.51 1.65 15.28; C109 2.12 0.33 15.80; O110 3.21 1.59 14.16; H111 1.68 5.84 15.71; H112 2.30 5.17 17.22; H113 3.40 5.97 16.05; H114 1.63 2.81 16.82; H115 1.55 0.42 16.73; H116 1.52 -0.19 15.05; H117 3.01 -0.28 15.96"}, {"state": "Hacac", "formula": "C₅H₈O₂", "bonded_neighbours_Å": {"H1": "O8 1.03"}, "bader_charges_e": {"H1": 0.65, "O8": -1.2}}, {"state": "HF", "formula": "HF", "bonded_neighbours_Å": {"H1": "F2 0.92"}, "bader_charges_e": {"H1": 0.72, "F2": -0.72}}]}, "run_times": ["r²SCAN+rVV10 relaxation in our DFT code, with the learned potential PET-MAD choosing the steps, 5 runs (104 to 117 atoms): 38 to 89 s each on 16 vCPUs (AMD EPYC).", "r²SCAN+rVV10 single point in our DFT code, with a search for lower electronic states, 5 runs (104 to 117 atoms): 71 to 135 s each on 16 vCPUs (AMD EPYC, Intel Xeon).", "search for low forms with the learned potential PET-MAD and D3(BJ) (104 atoms): 2,280 s on 32 vCPUs (AMD EPYC).", "rev-vdW-DF2 single point in our DFT code, with a search for lower electronic states, 2 runs (104 to 117 atoms): 32 to 71 s each on 16 vCPUs (AMD EPYC).", "RPBE single point in our DFT code, with a search for lower electronic states, 2 runs (104 to 117 atoms): 24 to 48 s each on 16 vCPUs (AMD EPYC).", "HSE06-D3(BJ) single point in our DFT code, with a search for lower electronic states (104 atoms): 127 s on 16 vCPUs (AMD EPYC).", "ωB97M-V single point in our DFT code, with a search for lower electronic states (104 atoms): 360 s on 16 vCPUs (AMD EPYC).", "search for low forms with the learned potential PET-MAD and D3(BJ) (117 atoms): 1,811 s on 16 vCPUs (AMD EPYC).", "HSE06-D3(BJ) single point in our DFT code, with a search for lower electronic states (117 atoms): 23 s on one H200.", "ωB97M-V single point in our DFT code, with a search for lower electronic states (117 atoms): 45 s on one H200.", "search for a molecule's low forms with the learned potential OrbMol-v2, 2 runs (2 to 15 atoms): 16 to 105 s each on 8 vCPUs (AMD EPYC).", "r²SCAN+rVV10 relaxation of a molecule in our DFT code, with the learned potential OrbMol-v2 choosing the steps, 2 runs (2 to 15 atoms): 12 to 28 s each on 16 vCPUs (AMD EPYC).", "r²SCAN+rVV10 single point of a molecule in our DFT code, with a search for lower electronic states, 2 runs (2 to 15 atoms): 32 to 48 s each on 8 vCPUs (AMD EPYC).", "rev-vdW-DF2 single point of a molecule in our DFT code, with a search for lower electronic states, 2 runs (2 to 15 atoms): 18 to 30 s each on 8 vCPUs (AMD EPYC).", "RPBE single point of a molecule in our DFT code, with a search for lower electronic states, 2 runs (2 to 15 atoms): 9 to 18 s each on 8 vCPUs (AMD EPYC).", "HSE06-D3(BJ) single point of a molecule in our DFT code, with a search for lower electronic states (15 atoms): 13 s on one H200.", "ωB97M-V single point of a molecule in our DFT code, with a search for lower electronic states (15 atoms): 21 s on one H200.", "HSE06-D3(BJ) single point of a molecule in our DFT code, with a search for lower electronic states (2 atoms): 19 s on 8 vCPUs (AMD EPYC).", "ωB97M-V single point of a molecule in our DFT code, with a search for lower electronic states (2 atoms): 66 s on 8 vCPUs (AMD EPYC)."]}